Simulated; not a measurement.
{"formula": "Fe2VGa", "space_group": "Fm-3m", "property": "magnetic ground state among collinear orders", "method": {"name": "r²SCAN", "program": "dft", "known_error": "On metals of V to Ni other than oxides and halides in our tests, it told rightly whether a magnet has a net moment or is an antiferromagnet in 82 of 96, made strong magnets' net moments 14% too large on average, and gave moments to 13 of 22 that have no magnetic order."}, "notes": ["The moments are spins alone, and a site's is that within a sphere whose radius is about 0.4 of its atom's shortest bond.", "r²SCAN puts the magnetic metals Cr, Fe and Co too low in energy beside many of their compounds, so one that has been made can seem unstable, most of all where that element is among its competing phases.", "r²SCAN can give a metal moments that are too large, or that the real one lacks, and can choose the wrong order."], "caution": "Some of these results are doubtful; see the notes after them.", "values": {"magnetic_order": "antiferromagnetic", "kind_of_order_is_decided_in_this_method": true, "net_moment_μB_per_formula_unit": 0.0, "site_moments_μB": {"Fe": [2.19, -2.19]}, "list_of_orders": [{"order": "the ground state's order (spins opposed in 1/3 of the Fe–Fe pairs at 2.86 Å)", "energy_meV_per_magnetic_atom": -68}, {"order": "spins opposed in all of the Fe–Fe pairs at 2.86 Å (0.7 μB on Fe)", "energy_meV_per_magnetic_atom": -9.9}, {"order": "Fe opposed to V (spins opposed in all of the Fe–V pairs at 2.48 Å and none of the Fe–Fe pairs at 2.86 Å) (1.3 μB on Fe and 0.9 μB on V)", "energy_meV_per_magnetic_atom": 0}, {"order": "Fe opposed to V (spins opposed in all of the Fe–V pairs at 2.48 Å and none of the Fe–Fe pairs at 2.86 Å) (1.1 μB on V)", "energy_meV_per_magnetic_atom": 77}]}, "structure": {"cell": {"a": 5.794}, "sites": [["Fe", "8c", 0.25, 0.25, 0.25], ["V", "4a", 0, 0, 0], ["Ga", "4b", 0.5, 0.5, 0.5]], "relaxed_in": "r²SCAN", "starting_structure": "a calculated one from the Materials Project"}, "ground_state": {"method": "r²SCAN", "program": "dft", "energy_above_hull_meV_per_atom": 16}, "notes_on_the_results": {"notes": ["By their coarse meshes of k-points, the list's energies can be several meV off.", "Spins are opposed in 1/3 of the Fe–Fe pairs at 2.90 Å and in 2/3 at 4.10 Å. The spins form alternating (100) layers, 2.9 Å apart.", "This is the lowest state found from 13 collinear starts. The list's distances and energies, per Fe, are from rougher runs with fewer k-points, on the structure relaxed from parallel spins. With the two compared states relaxed and with the full k-points, this state lies 70 meV per Fe below the state without moments. Some spins of a parallel start turned over by themselves, so there is no relaxed parallel state to compare with.", "In its magnetic order, a distortion strains the crystal by up to 0.8%, which is averaged out in the structure that is given."]}}